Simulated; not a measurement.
{"formula": "CsPbBr2Cl", "space_group": "Cmcm", "property": "Bader charges", "method": {"name": "r²SCAN+rVV10, with Bader's analysis of the density", "program": "our DFT code", "known_error": "In our tests on over 100 crystals, our DFT code's and VASP's mean charges of an element differed by 0.01 e in the median, and by about 0.3 e at most, in perchlorates, where our DFT code's match a calculation with all the electrons."}, "notes": ["A Bader charge is not an oxidation state: in a salt it's usually smaller, and in an alloy it also counts how the atoms share the space.", "Our own script averages the atoms' charges, and gives any maximum of the density on a bond between two like atoms of a non-metal or metalloid to those atoms.", "The values leave out spin–orbit coupling.", "The remaining notes are on the crystal's structure and ground state.", "Without spin–orbit coupling, the gap in r²SCAN+rVV10 of a halide of Tl or Pb is typically about 10% too narrow.", "With spin–orbit coupling a gap in r²SCAN+rVV10 is usually too narrow, so it needn't be nearer the real one than the gap without."], "values": {"mean_charges_e": {"Cs": 0.85, "Pb": 1.25, "Br": -0.68, "Cl": -0.73}, "mean_basin_volumes_Å3": {"Cs": 37.4, "Pb": 25.1, "Br": 41.1, "Cl": 36.2}}, "structure": {"cell": {"a": 4.452, "b": 14.81, "c": 10.977}, "sites": [["Cs", "4c", 0, 0.2627, 0.25], ["Pb", "4a", 0, 0, 0], ["Br", "8f", 0, 0.3648, 0.551], ["Cl", "4c", 0, 0.9418, 0.25]], "relaxed_in": "r²SCAN+rVV10", "starting_structure": "a calculated one, made by putting other elements into a structure from the Materials Project or the Crystallography Open Database and relaxing it with the learned potential PET-OMat"}, "ground_state": {"method": "r²SCAN+rVV10", "program": "our DFT code", "energy_above_hull_meV_per_atom": 12, "magnetic_order": "none"}, "run_times": {"this_property": ["Our DFT code, r²SCAN+rVV10 single point with Bader charges (10 atoms, 120 k-points): 36 s on 4 vCPUs (Intel Xeon)."]}}